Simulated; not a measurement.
{"formula": "Cs3RbTl2F9", "space_group": "P-3m1", "property": "electric field gradients and quadrupole couplings", "method": {"name": "r²SCAN", "program": "dft", "known_error": "In our tests on 74 crystals, 83 quadrupole couplings of various elements lay typically 10% from the measured ones, and within 25% four times in five, though small ones can be far off."}, "notes": ["The gradients are for atoms at rest. Vzz is the tensor's principal value of largest size. A coupling is the size of eQVzz/h, for the isotope's tabulated quadrupole moment Q (Stone, IAEA, INDC(NDS)-0833, 2021). A site's number counts its element's sites in the structure's order.", "Spin–orbit coupling is left out, which can move the gradients at and beside Tl. In our tests it moved some heavy elements' by next to nothing, and Bi's in Bi₂Se₃ by over half.", "We haven't compared a gradient at Tl with measurement, so the known error doesn't cover it."], "caution": "Some of these results are doubtful; see the notes after them.", "structure": {"cell": {"a": 6.722, "c": 8.262}, "sites": [["Cs", "1a", 0, 0, 0], ["Cs", "2d", "1/3", "2/3", 0.347], ["Rb", "1b", 0, 0, 0.5], ["Tl", "2d", "1/3", "2/3", 0.8493], ["F", "3e", 0.5, 0, 0], ["F", "6i", 0.1808, 0.8192, 0.6918]], "relaxed_in": "r²SCAN", "starting_structure": "a calculated one from the Alexandria database"}, "values": {"sites": {"Cs1": {"Vzz_1e21_V_per_m2": -1.04, "asymmetry": 0.0, "isotope": "133Cs", "quadrupole_coupling_size_MHz": 0.086, "highest_NQR_line_MHz": 0.018}, "Cs2": {"Vzz_1e21_V_per_m2": -0.05, "asymmetry": 0.0, "isotope": "133Cs", "quadrupole_coupling_size_MHz": 0.004, "highest_NQR_line_MHz": 0.0009}, "Rb": {"Vzz_1e21_V_per_m2": -2.57, "asymmetry": 0.0, "Vzz_axis": "along c", "isotope": "87Rb", "quadrupole_coupling_size_MHz": 8.29, "highest_NQR_line_MHz": 4.15}, "Tl": {"Vzz_1e21_V_per_m2": -1.07, "asymmetry": 0.0}, "F1": {"Vzz_1e21_V_per_m2": 13.4, "asymmetry": 0.01}, "F2": {"Vzz_1e21_V_per_m2": 7.31, "asymmetry": 0.01}}}, "ground_state": {"method": "r²SCAN", "program": "dft", "energy_above_hull_meV_per_atom": 66, "magnetic_order": "none"}, "notes_on_the_results": {"notes": ["At Cs1, Cs2, Tl, F1 and F2, a coarser mesh of k-points may change the gradient by up to a quarter, or by 0.04 × 10²¹ V/m² where it is small.", "The remaining notes are on the crystal's structure and ground state.", "The ground state's Fermi level lies about 0.9 eV above a gap of about 2.6 eV, with 1 electron between them for every 15 atoms.", "In our runs, under 1% of the halogen-rich crystals that began from a measured structure were metals without moments. So the real crystal may distort, split its valences or take moments, and have a gap, though HSE06 seldom opened one in such a metal's own structure."]}, "run_times": {"this_property": ["r²SCAN single point with electric field gradients, 2 runs (15 atoms): 8 s (288 k-points) and 18 s (800 k-points) on 16 vCPUs (Intel Xeon)."]}}